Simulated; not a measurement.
{"material": "amorphous Zr₅₀Te₅₀ oxide", "nominal_atomic_percent": {"O": 66.67, "Te": 16.67, "Zr": 16.67}, "how_its_cells_were_made": "The learned potential PET-MAD-S 1.6 cooled 6 melts of about 102 atoms (starting temperature 3500 to 3800 K) at 78 to 84 K/ps, with its pressure corrected to DFT's, to 45% of their starting temperature, and then to 300 K in a few ps. VASP, in r²SCAN+rVV10 without spin, then relaxed each glass's atoms and volume at 0 K. Springs kept the hot anions from pairing. So fast a quench leaves more disorder than a real glass has, and the composition may really crystallise or unmix.", "cell": "Number 6 of 6. One cell's values scatter about the glass's.", "atoms_in_the_cell": {"O": 68, "Te": 17, "Zr": 17}, "structure": {"method": "A learned potential's quench, last relaxed in r²SCAN+rVV10 by our DFT code.", "cubic_cell_side_angstrom": 11.26, "positions_angstrom": {"O": [[10.39, 2.61, 1.76], [3.46, 7.22, 10.63], [5.3, 3.61, 3.54], [5.06, 8.95, 1.68], [5.71, 0.55, 1.3], [8.18, 10.54, 1.57], [1.54, 6.42, 4.88], [10.54, 9.38, 5.5], [10.2, 6.49, 6.01], [10.57, 6.88, 3.03], [6.14, 2.88, 6.9], [2.35, 9.16, 5.83], [6.48, 10.21, 10.54], [6.13, 7.51, 10.57], [8.98, 10.08, 7.31], [4.19, 7.94, 4.4], [7.5, 7.62, 1.96], [9.73, 0.07, 9.81], [6.69, 8.88, 8.14], [3.18, 0.47, 6.58], [3.47, 6.8, 1.82], [3.25, 0.65, 9.02], [7.42, 4.42, 8.79], [6.13, 0.27, 6.47], [1.66, 0.15, 4.32], [4.08, 3.3, 8.37], [9.66, 8.39, 0.78], [2.07, 2.87, 3.56], [5.74, 1.17, 9.45], [8.18, 7.78, 6.34], [7.94, 10.38, 4.77], [6.26, 3.0, 0.74], [8.52, 4.44, 0.91], [8.25, 5.38, 3.15], [3.71, 5.19, 6.21], [10.97, 10.62, 1.3], [8.23, 1.65, 5.31], [0.53, 5.93, 8.36], [9.13, 1.51, 7.59], [8.42, 6.6, 10.71], [1.2, 8.28, 0.13], [5.75, 5.65, 1.79], [7.1, 5.17, 6.31], [6.73, 7.29, 4.52], [3.17, 1.87, 11.16], [5.29, 5.9, 8.98], [2.89, 7.49, 8.09], [0.99, 11.26, 10.43], [3.17, 4.2, 1.78], [9.96, 0.39, 3.62], [9.01, 3.98, 5.24], [10.94, 1.89, 5.28], [3.87, 9.53, 10.31], [5.22, 7.26, 6.86], [3.96, 1.75, 4.67], [3.02, 10.88, 1.01], [0.81, 2.71, 10.93], [7.82, 2.12, 2.68], [1.22, 3.29, 8.09], [10.96, 5.28, 0.73], [4.37, 9.78, 7.79], [2.13, 9.06, 2.87], [2.31, 5.03, 10.45], [8.74, 9.14, 9.82], [9.89, 4.11, 7.86], [0.35, 8.64, 9.09], [11.09, 4.36, 3.84], [0.14, 0.2, 7.39]], "Te": [[10.27, 3.62, 0.18], [0.86, 5.79, 3.22], [1.58, 0.97, 0.7], [7.33, 1.38, 0.92], [3.87, 2.61, 2.81], [2.09, 1.78, 5.23], [10.67, 1.31, 8.74], [0.22, 4.64, 7.06], [2.61, 10.44, 7.89], [10.01, 8.28, 6.95], [3.91, 5.46, 0.51], [6.76, 0.58, 4.74], [9.74, 10.03, 2.58], [6.4, 8.54, 6.06], [3.06, 9.92, 4.22], [7.71, 10.44, 8.83], [6.86, 5.51, 10.27]], "Zr": [[8.43, 6.0, 5.07], [9.87, 0.11, 5.8], [9.22, 6.4, 1.5], [5.3, 4.78, 7.28], [8.15, 3.36, 6.97], [4.78, 8.05, 9.04], [2.48, 3.2, 9.65], [3.05, 8.75, 0.9], [9.87, 2.67, 3.8], [7.52, 8.7, 0.25], [4.61, 0.09, 10.78], [10.81, 9.55, 10.68], [4.9, 1.44, 7.73], [3.15, 7.09, 5.97], [1.58, 7.11, 9.63], [5.51, 7.42, 2.77], [6.88, 4.1, 2.33]]}}, "density": {"method": "The volume that VASP's r²SCAN+rVV10 gave after the learned potential's quench.", "known_error": "It was 4% from the measured density (root mean square) in 45 oxide glasses and dense films.", "g_per_cm3": 5.59}, "thermal_conductivity": {"method": "Calculated by the harmonic theory of Allen and Feldman, in r²SCAN+rVV10 without spin, by our plane-wave PAW DFT code. That relaxed the cell's atoms again at its volume, to 0.003 eV/Å, and found its force constants by perturbation theory, at 500 eV and Γ. They were interpolated to 4×4×4 wavevectors, with the long-ranged forces of the Born charges. A mode's diffusivity sums its couplings to the others by the heat flux, and we gave that sum's delta function a Gaussian's standard deviation of 1 meV, which is four spacings of the lower half of the modes. The modes have Bose–Einstein statistics, and the structure is frozen at every temperature. Anharmonicity, the long free paths of sound waves, any electrons' heat and a film's interfaces are left out.", "known_error": "It usually reads low, and it failed its check on films. For about 55 bulk oxide glasses at room temperature, it gave a median 0.8 of the measured value, and 0.65 to 1.1 for eight in ten. About a quarter of those were measured as diffusivities, which we multiplied by our own heat capacities. For 19 oxide and nitride films the median was 0.8 too, but that range was 0.5 to 1.6, and it predicted the changes between one laboratory's films no better than assuming none. In–Zn and In–Ga–Zn oxides read 0.45 to 0.75, and no oxide of Hf or Zr could be checked. Other temperatures are nearly unchecked, and the cold values can be much lower still, as Si₃N₄'s was at 100 K.", "at_300_k_w_per_m_k": 0.733, "along_x_y_and_z_at_300_k_w_per_m_k": [0.717, 0.756, 0.726], "by_temperature_w_per_m_k": {"100 K": 0.372, "150 K": 0.509, "200 K": 0.61, "250 K": 0.682, "300 K": 0.733, "400 K": 0.797, "500 K": 0.833, "600 K": 0.854}}, "dielectric_response": {"method": "Perturbation theory in r²SCAN+rVV10 by our DFT code, on a shifted 2×2×2 mesh, with the ions' part from the harmonic modes at Γ. One soft mode can dominate that part in a cell.", "known_error": "These weren't themselves checked against measurements. In 356 oxide cells both constants were a median 2% above those of a method in VASP, whose static constant erred by about 25% against measured oxides. That one was 1.6 to 1.8 times too high for five of nine films with much La or Zr, and only 0.4 to 0.6 of the four highest measured constants, those of Nb₂O₅, SrTa₂O₆, LaLuO₃ and a bismuth borate.", "electronic_dielectric_constant": 4.69, "static_dielectric_constant": 21.5, "mean_born_charges_e": {"O": -2.39, "Te": 4.3, "Zr": 5.28}}, "run_times": ["r²SCAN+rVV10 relaxation, perturbation theory with a field and Allen–Feldman sums in our DFT code (102 atoms): 802 s on 16 vCPUs (AMD EPYC)."]}